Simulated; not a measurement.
{"formula": "Y4AuSeS2", "space_group": "P2/m", "property": "orbital make-up of the electronic states", "method": {"name": "r²SCAN, with Löwdin's projections of the states", "program": "our DFT code", "known_error": "In our tests on 61 crystals, our DFT code and VASP agreed within 0.05 eV on a centre and 1 point on a share nine times in ten, but another choice of orbitals often changes a share by 10 to 60% of itself, and typically moves a centre by 0.1 eV, or by 0.3 for an early metal's d and 0.7 for a metal's p."}, "notes": ["Our DFT code projects the states on free atoms' orbitals, made orthogonal by Löwdin's method, and our own script averages over energy, so counts and shares are approximate.", "A shell's centre is the mean energy of the middle 80% of its filled states, over all its element's atoms, and its marks are the means around their 10% and 90% points. Its count includes its share of the bonds, so a formally empty shell has one too.", "Energies are from the Fermi level, and states are counted down to −12 eV, or −17 for Y 4d, Se 4p and S 3p. A shell may have gaps between its marks, so its centre is a mean and needn't be a level. Weight in a distant band can pull a mark far out, and the centre too.", "Densities of states are of both spins, and are converged to about 5%, except beside narrow peaks and in dips. Those at the Fermi level are averaged over about 0.1 eV, so beside a steep edge they take in its tail.", "The rest of the states lies in shells that aren't named, such as most elements' outer s, or in no orbital, as between the atoms. Most metals' empty p shells aren't projected on, so their neighbours' counts and shares take in part of that weight.", "The d shell of Y is wide enough to take in part of the neighbours' states, so its weight in the filled states and at the Fermi level can be too high.", "These states are calculated without spin–orbit coupling, which would split Au 5d and Se 4p."], "structure": {"cell": {"a": 7, "b": 3.942, "c": 7.063, "beta": 108.66}, "sites": [["Y", "2m", 0.2429, 0, 0.7376], ["Y", "2n", 0.25, 0.5, 0.2584], ["Au", "1a", 0, 0, 0], ["Se", "1e", 0.5, 0.5, 0], ["S", "1f", 0, 0.5, 0.5], ["S", "1g", 0.5, 0, 0.5]], "relaxed_in": "r²SCAN", "starting_structure": "a calculated one from the Alexandria database"}, "values": {"filled_shells": {"Y 4d": {"electrons_per_atom": 2.2, "centre_eV": -3.19, "lower_mark_eV": null, "upper_mark_eV": -0.3}, "Au 5d": {"electrons_per_atom": 9.5, "centre_eV": -5.33, "lower_mark_eV": -5.7, "upper_mark_eV": -4.6}, "Se 4p": {"electrons_per_atom": 4.6, "centre_eV": -4.69, "lower_mark_eV": -6.0, "upper_mark_eV": -3.8}, "S 3p": {"electrons_per_atom": 4.7, "centre_eV": -5.19, "lower_mark_eV": -6.2, "upper_mark_eV": -4.3}}, "states_at_the_fermi_level_per_eV_per_atom": 0.56, "mean_states_per_eV_per_atom_in_ranges_from_the_fermi_level": {"−1.5 to 0 eV": 0.42, "−0.3 to 0 eV": 0.53, "0 to 0.3 eV": 0.44, "0 to 1.5 eV": 0.51}, "shares_at_the_fermi_level_percent": {"Y 4d": 75, "S 3p": 4, "Se 4p": 2, "Au 5d": 1, "the rest": 17}, "states_at_the_fermi_level_per_eV_per_atom_of_its_element": {"Y 4d": 0.83, "Au 5d": 0.065, "Se 4p": 0.089, "S 3p": 0.099}}, "ground_state": {"method": "r²SCAN", "program": "our DFT code", "energy_above_hull_meV_per_atom": 35, "magnetic_order": "none"}, "notes_on_the_results": {"notes": ["Part of Y 4d lies far down, among the s bands, which pull its lower mark down to −9.1 eV, so that isn't given as a value.", "Within 1.5 eV of the Fermi level the density of states, per eV and atom and averaged over about 0.1 eV, is highest (0.69) at −0.80 eV. Unaveraged, it is under 0.002, as in a gap or a very light band, from about −3.42 to −1.37 eV."]}, "run_times": {"this_property": ["Our DFT code, r²SCAN single point with density of states (8 atoms, 324 k-points, 1,700-point k-mesh for the density of states): 32 s on 16 vCPUs (AMD EPYC)."]}}